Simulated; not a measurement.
{"formula": "C22H16N2O", "space_group": "P1", "property": "refractive index and optical absorption", "method": {"name": "r²SCAN+rVV10 by independent particles, moved to HSE06's gap, without excitons, local fields, phonons or spin–orbit coupling", "program": "dft", "known_error": "In our tests on three crystals of molecules or rare-gas atoms the refractive index was 6 to 9% too high, partly because their relaxed cells are denser than the measured ones."}, "notes": ["Local fields, which are strong in a molecule or a molecular ion, would lower the index most along its bonds, and can halve the birefringence, though they hardly changed a carbonate's.", "The onsets rest on HSE06's gap, which is too narrow in such crystals, and leave out excitons, which lower a real edge and so take back much of that error, or reverse it. In our two tests, that gap lay 0.3 and 0.4 eV above the measured edge of absorption.", "The remaining notes are on the crystal's structure and ground state.", "In a crystal of molecules, the gap in r²SCAN+rVV10 was typically 35 to 45% narrower than by G₀W₀ in our tests."], "structure": {"cell": {"a": 5.17, "b": 9.035, "c": 9.251, "alpha": 115.36, "beta": 93.24, "gamma": 98.04}, "sites": [["C", "1a", 0, 0, 0], ["C", "1a", 0.0088, 0.902, 0.8344], ["C", "1a", 0.0717, 0.3999, 0.5934], ["C", "1a", 0.1092, 0.3042, 0.6754], ["C", "1a", 0.2005, 0.1372, 0.0861], ["C", "1a", 0.2211, 0.9389, 0.7621], ["C", "1a", 0.2087, 0.7438, 0.2836], ["C", "1a", 0.3038, 0.9141, 0.3469], ["C", "1a", 0.3537, 0.6424, 0.3188], ["C", "1a", 0.4104, 0.1759, 0.0134], ["C", "1a", 0.4204, 0.0748, 0.8518], ["C", "1a", 0.5433, 0.983, 0.4466], ["C", "1a", 0.5909, 0.7119, 0.4228], ["C", "1a", 0.634, 0.8016, 0.0012], ["C", "1a", 0.6526, 0.6883, 0.8302], ["C", "1a", 0.6849, 0.883, 0.4865], ["C", "1a", 0.7339, 0.5937, 0.453], ["C", "1a", 0.7929, 0.9496, 0.0778], ["C", "1a", 0.8042, 0.5472, 0.7975], ["C", "1a", 0.8373, 0.45, 0.8761], ["C", "1a", 0.9206, 0.5219, 0.6586], ["C", "1a", 0.9943, 0.3287, 0.8145], ["H", "1a", 0.029, 0.2535, 0.8761], ["H", "1a", 0.0222, 0.6904, 0.2059], ["H", "1a", 0.161, 0.3822, 0.4854], ["H", "1a", 0.192, 0.2125, 0.2134], ["H", "1a", 0.2315, 0.2099, 0.631], ["H", "1a", 0.2335, 0.8602, 0.6366], ["H", "1a", 0.1914, 0.9921, 0.317], ["H", "1a", 0.2822, 0.5093, 0.2678], ["H", "1a", 0.453, 0.6339, 0.7649], ["H", "1a", 0.5657, 0.2809, 0.0848], ["H", "1a", 0.4841, 0.7591, 0.059], ["H", "1a", 0.5853, 0.0999, 0.7935], ["H", "1a", 0.6206, 0.1154, 0.4949], ["H", "1a", 0.7443, 0.4675, 0.9831], ["H", "1a", 0.7743, 0.0337, 0.2011], ["H", "1a", 0.8697, 0.9385, 0.5655], ["O", "1a", 0.7423, 0.4556, 0.3462], ["N", "1a", 0.7893, 0.775, 0.743], ["N", "1a", 0.8611, 0.6428, 0.6067]], "relaxed_in": "r²SCAN+rVV10", "starting_structure": "a measured one from the Crystallography Open Database"}, "values": {"refractive_index_at_long_wavelengths": 1.85, "electronic_permittivity": 3.42, "refractive_index_at_589_nm": 1.91, "refractive_index_at_589_nm_by_polarisation": {"at 28° from a": 1.87, "at 23° from c": 1.89, "at 31° from b": 1.98}, "birefringence_at_long_wavelengths": 0.095, "birefringence_at_589_nm": 0.112, "abbe_number": 17, "onset_of_direct_absorption_at_1_per_μm_eV": 3.51, "onset_above_band_gap_eV": 0.02, "onset_of_direct_absorption_at_10_per_μm_eV": 4.03, "direct_absorption_at_589_nm_per_μm": 0, "efficiency_of_an_ideal_solar_cell_0.5_μm_thick_by_direct_absorption_percent": 1.1}, "ground_state": {"method": "r²SCAN+rVV10", "program": "dft", "energy_above_hull_meV_per_atom": 227, "magnetic_order": "none"}, "notes_on_the_results": {"notes": ["Every transition is moved up by 0.77 eV, which makes the least direct gap 3.48 eV, as in HSE06. That is also its band gap.", "The transition across r²SCAN+rVV10's least direct gap, at Γ, is weak: its Kane energy 2|p|²/m is 0.12 eV, as a mean over polarisations. The first transition at that point whose mean Kane energy is 1 eV or more lies 1.68 eV higher.", "Some polarisation reaches 1 per μm at 3.48 eV, and at 4.40 eV all of them do, a spread of 0.91 eV. The first polarisation lies at 31° from c and the last at 46° from c, 74° apart. In between, the strongest absorption falls back to 0.00 per μm, at 4.26 eV.", "Up to 10 eV, the mean ε₂, smoothed by 0.1 eV, has 5 peaks, of which the lowest in energy and the most prominent are 2.0 at 4.1 eV, 2.6 at 4.6 eV, 5.0 at 5.1 eV and 4.3 at 6.1 eV.", "The remaining notes are on the crystal's structure and ground state.", "Its volume ends 6% smaller than in the measured structure from which it began. The calculation leaves out thermal and zero-point expansion."]}, "run_times": {"this_property": ["HSE06 single point with band energies (41 atoms, 45 k-points, bands at 7 k-points): 30 s on 32 vCPUs (AMD EPYC).", "r²SCAN+rVV10 single point with independent-particle optics (41 atoms, 54 k-points, 156 bands, k·p interpolation between the k-points): 38 s on 16 vCPUs (AMD EPYC).", "r²SCAN+rVV10 single point with independent-particle optics (41 atoms, 54 k-points, 1 k-point for the optics, 57 empty bands): 31 s on 16 vCPUs (AMD EPYC).", "Together these used 34 vCPU-minutes."]}}